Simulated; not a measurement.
{"formula": "V7Fe", "space_group": "I4/mmm", "property": "plasma frequency and Fermi velocity", "method": {"name": "r²SCAN", "program": "The DFT code and BoltzTraP2 26.3.1", "known_error": "In our tests on 28 metals, its plasma frequencies missed the measured ones by 13% in the median and were mostly too high, most of all in the magnets Fe and FeSn, at 1.7 and 2.6 times the measured."}, "notes": ["BoltzTraP2 interpolated the bands from 105 irreducible k-points. The sums over the Fermi surface are at 300 K, without spin–orbit coupling. The plasma frequency is Drude's, unscreened. All electrons are taken to have one mean free path λ, which isn't calculated. Correlations that make electrons heavier are left out.", "These are the figures of the magnetic order that is given, and can change much with that order.", "The remaining notes are on the crystal's structure and ground state.", "r²SCAN puts the magnetic metals Cr, Fe and Co too low in energy beside many of their compounds, so one that has been made can seem unstable, most of all where that element is among its competing phases.", "r²SCAN can give a metal moments that are too large, or that the real one lacks, and can choose the wrong order."], "values": {"plasma_frequency_eV": 4.68, "rms_fermi_velocity_1e5_m_per_s": 3.21, "resistivity_times_mean_free_path_1e-16_ohm_m2": 7.51, "lowest_plasma_frequency_eV": 3.27, "highest_plasma_frequency_eV": 5.24, "resistivity_times_mean_free_path_along_best_axis_1e-16_ohm_m2": 5.95, "resistivity_times_mean_free_path_along_worst_axis_1e-16_ohm_m2": 15.8}, "structure": {"cell": {"a": 4.167, "c": 11.82}, "sites": [["V", "2a", 0, 0, 0], ["V", "4e", 0, 0, 0.247], ["V", "8g", 0, 0.5, 0.1229], ["Fe", "2b", 0, 0, 0.5]], "relaxed_in": "r²SCAN", "starting_structure": "a calculated one from the Alexandria database"}, "ground_state": {"method": "r²SCAN", "program": "dft", "energy_above_hull_meV_per_atom": 7, "magnetic_order": "antiferromagnetic"}, "notes_on_the_results": {"notes": ["The plasma frequency is 5.24 eV in the ab plane and 3.27 along c, with a root mean square of 4.68. On their own k-mesh, these sums have 1.04 states per eV and atom at the Fermi level.", "The resistivity times λ is 5.95 × 10⁻¹⁶ Ω m² in the ab plane and 15.8 along c, with a harmonic mean of 7.51."]}, "run_times": {"this_property": ["r²SCAN single point with band energies, 3 runs (16 atoms, 432 k-points, spin-polarised): from 23 s (bands at 50 k-points) to 65 s (bands at 320 k-points) on 16 vCPUs (AMD EPYC), summing to 2.1 min.", "BoltzTraP2, band interpolation and Boltzmann transport, 2 runs (16 atoms, 32 bands): 9 s (50 irreducible k-points) and 12 s (105 irreducible k-points) on 4 vCPUs (AMD EPYC).", "Together these used 35 vCPU-minutes."]}}